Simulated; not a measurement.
{"material": "amorphous SiO₂/largely crystalline HfO₂ with an oxide layer of 50% Sc and 50% Te", "family": "dipole layers between amorphous silica and largely crystalline hafnia", "design": {"dopant": "Sc", "codopant": "Te", "share": 50}, "added_cations_1e14_per_cm2": {"Sc": 3.63, "Te": 3.63}, "method": "Learned potentials made this structure. NEP89 quenched the two films, and PET-MAD relaxed them, and then, with every mass set to 25 u, melted the middle of the stack at 5000 K, held it at 3200 K for 4.5 ps, cooled it to 1400 K in 9 ps and then to 100 K, and relaxed it. r²SCAN at 500 eV (PAW, Γ point, dipole correction) then relaxed it for up to 12 steps, towards 0.12 eV/Å. Atoms tagged 0 stayed where the potentials put them, and those tagged 2 moved as one body. The undoped stacks' and crystalline oxides' values were calculated beforehand in the DFT code, with the same PAW files. A threshold shift is the vacuum step of a blank, which is the same stack with a layer of HfO₂, less this stack's.", "check_against_measurements": "This method missed its check: for six elements, differences between mean shifts were 0.32 V off, where 0.25 was allowed and predicting no change gives 0.44. That supports a large change's direction, and not its size. The other quantities are unchecked. Measured with Sc alone, in other stacks: −0.05 V for a whole film of its oxide, with fixed charge taken out (Adachi et al., ECS Transactions 11(4), 157, 2007). No measured shift was compared for Te.", "limits": "There is no silicon channel, gate metal or fixed charge, and the layer was put at the interface by hand. The potentials have no explicit long-range electrostatics. PET-MAD's energies favour large dipoles more than r²SCAN's do, so it probably exaggerates differences between layers. The slab's free faces can set its gap. The melt's height is fixed by an assumed volume for each oxide, which the added thickness mostly repeats.", "note": "This is one small glass. Its step scatters from glass to glass by 0.6 to 1.2 V, depending on the layer, so only the mean of many is a prediction. A state's shares are as the DFT code divides it among the atoms, and another division would give other shares.", "zero_of_the_shifts": "The blank only adds HfO₂ to HfO₂, which should shift nothing, yet its vacuum step lies 0.26 ± 0.05 V from that of the stack with no layer, for an unknown cause. So the zero of these shifts is unsure by about that much, and those from the blank were mostly more negative than the measured ones.", "threshold_shift_of_all_cells_V": {"mean": -0.511, "standard_error": 0.065, "cells": 126, "mean_from_the_stack_with_no_layer": -0.248}, "r2SCAN": {"vacuum_step_hafnia_less_silica_eV": -1.694, "slab_gap_eV": 3.897, "highest_filled_state_shares": {"Si": 0.01, "O": 0.83, "Hf": 0.01, "Te": 0.14, "Sc": 0.01}, "lowest_empty_state_shares": {"Si": 0.03, "O": 0.43, "Hf": 0.01, "Te": 0.52, "Sc": 0.01}, "threshold_shift_V": -0.328, "largest_force_left_eV_per_angstrom": 0.041, "dopants": {"Sc": {"effective_coordination_number": 4.75, "oxygen_bond_angstrom": 2.049, "share_of_its_oxygens_on_Si": 0.32, "share_of_its_oxygens_on_Hf": 0.53}, "Te": {"effective_coordination_number": 3.15, "oxygen_bond_angstrom": 1.907, "share_of_its_oxygens_on_Si": 0.23, "share_of_its_oxygens_on_Hf": 0.46}}, "Si_O_Si_bridges": 44, "oxygens_on_one_Si": 8, "O_O_bonds": 0}, "structure_from_the_learned_potentials": {"cell_angstrom": [10.5, 10.5, 29.0], "elements": "Si O O Si O O Si O O O O O O O O O O O Si Si O Si O O O O Si Si O O Si O O Si Si O Si O Si Si O O O O Si Si O O O O O O O Si Si O O O Si Si Si O O Si O O O Si O O O Si O Hf Hf O Hf O O O Hf O O Hf O O O O O O Hf Hf Hf O O O O Hf O Hf Hf O O Hf Hf O O Hf O Hf Hf O Hf O Hf O Hf O O O O O Hf O O Hf O O O Hf O O O O O O O O O O O Hf O Hf O O O Te O Sc O O Sc Te O O Sc O Sc O O O O Te Te O", "tags": "1101100101110010011011110110010001000101000001111001001000110110100010101112221221122122211212112222111212211222211211112211221211212112212211121111111111111111111111", "positions_angstrom": [[5.173, 9.644, 10.883], [3.718, 6.711, 9.578], [6.627, 9.704, 5.222], [9.863, 1.803, 11.952], [1.937, 4.67, 15.761], [6.718, 4.893, 7.416], [4.509, 2.993, 8.129], [5.894, 2.89, 8.955], [7.6, 8.615, 7.514], [0.538, 0.707, 12.234], [5.813, 6.067, 11.39], [7.291, 7.18, 9.526], [5.556, 5.339, 5.078], [1.045, 4.351, 5.739], [4.045, 10.023, 9.784], [8.348, 3.036, 8.079], [1.243, 9.675, 5.353], [7.403, 4.596, 10.046], [1.987, 4.838, 11.895], [0.204, 8.68, 6.129], [4.605, 8.272, 11.538], [1.054, 8.837, 14.624], [1.65, 9.076, 13.078], [10.371, 7.2, 9.679], [4.457, 6.346, 7.198], [9.97, 2.928, 13.083], [4.332, 6.726, 11.093], [7.862, 9.688, 6.298], [9.864, 2.401, 6.042], [10.056, 4.759, 9.707], [4.021, 10.445, 8.238], [7.293, 3.114, 5.631], [2.915, 6.08, 5.105], [0.507, 3.453, 9.651], [3.371, 5.82, 8.261], [4.822, 3.277, 6.549], [7.117, 3.914, 8.659], [8.424, 0.976, 12.173], [1.555, 5.878, 5.995], [7.26, 6.064, 10.674], [3.652, 4.265, 8.678], [3.831, 10.454, 5.118], [1.917, 5.953, 7.576], [3.85, 1.557, 8.328], [6.113, 4.17, 6.077], [0.588, 9.606, 11.944], [8.994, 9.386, 9.535], [0.701, 5.853, 11.856], [5.448, 0.208, 12.117], [1.891, 1.73, 5.971], [5.171, 9.845, 7.257], [1.814, 3.87, 10.567], [8.015, 0.734, 6.787], [0.844, 2.901, 6.475], [10.067, 6.021, 10.727], [9.223, 9.119, 5.621], [2.683, 10.059, 7.403], [0.941, 3.118, 8.089], [10.469, 8.754, 9.311], [7.589, 8.713, 9.132], [2.395, 0.167, 5.916], [3.299, 5.834, 11.934], [8.633, 6.209, 11.517], [8.362, 2.306, 6.608], [1.016, 9.408, 10.367], [4.749, 7.971, 5.199], [0.517, 7.113, 5.737], [4.431, 6.442, 5.584], [6.509, 9.567, 9.979], [0.293, 8.938, 7.736], [10.153, 2.282, 10.403], [5.069, 9.499, 5.658], [10.222, 7.304, 20.271], [6.431, 1.93, 19.855], [6.048, 2.064, 16.077], [3.707, 9.06, 22.102], [4.824, 7.311, 22.391], [6.189, 0.308, 23.863], [4.737, 8.996, 18.335], [3.705, 5.565, 22.103], [4.822, 0.31, 22.388], [0.939, 7.283, 14.929], [10.228, 0.313, 20.25], [7.488, 9.054, 23.492], [3.707, 2.062, 22.101], [0.26, 3.864, 20.149], [8.957, 5.557, 22.103], [6.233, 2.054, 21.905], [8.632, 0.304, 23.914], [9.945, 4.017, 16.022], [8.903, 7.342, 18.312], [2.239, 9.058, 23.496], [1.052, 5.721, 19.762], [3.383, 3.812, 23.915], [10.072, 1.956, 18.218], [7.572, 0.264, 19.944], [8.632, 3.803, 23.912], [4.821, 3.813, 22.389], [8.636, 7.306, 23.92], [7.484, 2.053, 23.489], [6.296, 8.977, 19.719], [7.523, 7.246, 19.864], [8.783, 6.932, 16.255], [2.236, 2.06, 23.491], [3.958, 7.104, 18.57], [0.94, 3.811, 23.865], [8.958, 9.054, 22.102], [0.946, 9.067, 19.799], [5.383, 5.553, 18.417], [10.076, 7.306, 22.394], [10.072, 3.805, 22.389], [0.987, 9.049, 21.912], [7.487, 5.555, 23.492], [2.697, 2.443, 18.784], [8.894, 0.179, 18.435], [3.388, 7.313, 23.922], [0.96, 1.978, 19.663], [5.03, 7.359, 20.314], [5.849, 6.448, 15.605], [7.717, 1.435, 17.327], [6.235, 9.052, 21.908], [6.195, 7.306, 23.865], [4.112, 3.819, 18.462], [2.857, 5.222, 19.115], [6.19, 3.809, 23.863], [2.236, 5.561, 23.495], [5.003, 0.312, 20.217], [0.983, 2.054, 21.907], [5.176, 3.714, 20.256], [8.656, 3.476, 17.464], [6.234, 5.556, 21.907], [8.281, 5.364, 18.332], [0.984, 5.554, 21.909], [3.444, 6.595, 16.689], [2.118, 0.08, 19.297], [3.382, 0.312, 23.913], [8.956, 2.053, 22.099], [7.703, 3.396, 19.535], [0.945, 7.305, 23.87], [0.941, 0.31, 23.864], [7.644, 9.023, 18.104], [6.792, 5.326, 19.774], [2.261, 7.604, 19.539], [10.072, 0.305, 22.39], [4.279, 0.702, 16.332], [7.147, 3.659, 16.206], [2.092, 3.983, 13.224], [3.226, 0.459, 14.75], [4.401, 3.801, 16.419], [0.829, 3.22, 14.531], [9.67, 8.928, 12.255], [7.18, 0.909, 14.464], [8.658, 9.796, 13.699], [3.728, 5.292, 15.361], [2.299, 9.473, 15.558], [5.304, 2.06, 18.161], [0.312, 5.887, 16.1], [5.126, 2.262, 14.189], [3.877, 0.423, 18.443], [10.195, 9.077, 18.224], [10.202, 9.686, 14.889], [1.886, 1.662, 15.16], [0.246, 6.234, 18.023], [6.491, 1.717, 12.863], [7.506, 6.569, 14.807], [7.402, 8.332, 14.188]]}, "structure_after_r2SCAN": {"cell_angstrom": [10.5, 10.5, 29.0], "elements": "Si O O Si O O Si O O O O O O O O O O O Si Si O Si O O O O Si Si O O Si O O Si Si O Si O Si Si O O O O Si Si O O O O O O O Si Si O O O Si Si Si O O Si O O O Si O O O Si O Hf Hf O Hf O O O Hf O O Hf O O O O O O Hf Hf Hf O O O O Hf O Hf Hf O O Hf Hf O O Hf O Hf Hf O Hf O Hf O Hf O O O O O Hf O O Hf O O O Hf O O O O O O O O O O O Hf O Hf O O O Te O Sc O O Sc Te O O Sc O Sc O O O O Te Te O", "tags": "1101100101110010011011110110010001000101000001111001001000110110100010101112221221122122211212112222111212211222211211112211221211212112212211121111111111111111111111", "positions_angstrom": [[5.151, 9.539, 10.867], [3.712, 6.707, 9.579], [6.627, 9.704, 5.222], [9.828, 1.775, 11.861], [1.888, 4.523, 15.532], [6.718, 4.893, 7.416], [4.509, 2.993, 8.129], [5.893, 2.893, 8.95], [7.6, 8.615, 7.514], [0.524, 0.722, 12.231], [5.878, 6.134, 11.332], [7.456, 7.047, 9.422], [5.556, 5.339, 5.078], [1.045, 4.351, 5.739], [4.059, 9.984, 9.767], [8.348, 3.036, 8.079], [1.243, 9.675, 5.353], [7.419, 4.532, 10.078], [2.042, 4.719, 11.842], [0.204, 8.68, 6.129], [4.506, 8.227, 11.573], [1.005, 8.743, 14.546], [1.657, 9.09, 13.03], [10.514, 7.204, 9.742], [4.457, 6.346, 7.198], [9.903, 2.933, 12.958], [4.346, 6.679, 11.081], [7.862, 9.688, 6.298], [9.864, 2.401, 6.042], [10.078, 4.758, 9.712], [4.021, 10.445, 8.238], [7.293, 3.114, 5.631], [2.915, 6.08, 5.105], [0.499, 3.431, 9.625], [3.371, 5.82, 8.261], [4.822, 3.277, 6.549], [7.117, 3.914, 8.659], [8.426, 0.903, 12.04], [1.555, 5.878, 5.995], [7.336, 6.026, 10.645], [3.652, 4.265, 8.678], [3.831, 10.454, 5.118], [1.917, 5.953, 7.576], [3.85, 1.557, 8.328], [6.113, 4.17, 6.077], [0.605, 9.632, 11.896], [9.004, 9.322, 9.544], [0.774, 5.759, 11.867], [5.483, 0.126, 12.047], [1.891, 1.73, 5.971], [5.171, 9.845, 7.257], [1.831, 3.802, 10.504], [8.015, 0.734, 6.787], [0.844, 2.901, 6.475], [10.142, 6.006, 10.745], [9.223, 9.119, 5.621], [2.683, 10.059, 7.403], [0.941, 3.118, 8.089], [10.502, 8.75, 9.312], [7.625, 8.618, 9.12], [2.395, 0.167, 5.916], [3.38, 5.685, 11.894], [8.694, 6.19, 11.514], [8.362, 2.306, 6.608], [1.038, 9.492, 10.32], [4.749, 7.971, 5.199], [0.517, 7.113, 5.737], [4.431, 6.442, 5.584], [6.493, 9.343, 10.005], [0.293, 8.938, 7.736], [10.147, 2.234, 10.321], [5.069, 9.499, 5.658], [10.206, 7.074, 19.976], [6.441, 1.703, 19.558], [6.027, 1.906, 15.855], [3.711, 8.82, 21.801], [4.828, 7.071, 22.09], [6.193, 0.068, 23.562], [4.721, 8.764, 18.063], [3.71, 5.325, 21.801], [4.826, 0.07, 22.087], [0.897, 7.177, 14.734], [10.218, 0.068, 19.952], [7.492, 8.814, 23.19], [3.711, 1.822, 21.799], [0.238, 3.623, 19.847], [8.961, 5.317, 21.801], [6.238, 1.814, 21.603], [8.636, 0.064, 23.612], [9.939, 3.803, 15.818], [8.883, 7.128, 18.043], [2.243, 8.818, 23.194], [1.027, 5.486, 19.458], [3.387, 3.572, 23.613], [10.068, 1.711, 17.924], [7.577, 0.035, 19.664], [8.636, 3.562, 23.611], [4.826, 3.573, 22.087], [8.641, 7.066, 23.618], [7.488, 1.813, 23.188], [6.286, 8.758, 19.42], [7.512, 7.041, 19.585], [8.758, 6.725, 15.974], [2.24, 1.82, 23.189], [3.94, 6.876, 18.28], [0.944, 3.571, 23.563], [8.963, 8.814, 21.801], [0.938, 8.829, 19.499], [5.355, 5.319, 18.122], [10.08, 7.066, 22.093], [10.076, 3.565, 22.088], [0.992, 8.809, 21.61], [7.491, 5.315, 23.19], [2.678, 2.204, 18.513], [8.887, -0.052, 18.143], [3.392, 7.073, 23.62], [0.945, 1.735, 19.367], [5.041, 7.101, 20.015], [5.848, 6.307, 15.353], [7.675, 1.24, 17.117], [6.239, 8.812, 21.606], [6.199, 7.066, 23.564], [4.08, 3.589, 18.202], [2.826, 4.994, 18.811], [6.194, 3.569, 23.562], [2.24, 5.321, 23.193], [5.006, 0.087, 19.921], [0.988, 1.814, 21.605], [5.16, 3.482, 19.973], [8.646, 3.268, 17.235], [6.239, 5.316, 21.605], [8.264, 5.159, 18.076], [0.989, 5.314, 21.608], [3.417, 6.405, 16.406], [2.108, -0.156, 19.015], [3.387, 0.072, 23.612], [8.96, 1.813, 21.798], [7.69, 3.196, 19.294], [0.949, 7.065, 23.568], [0.945, 0.07, 23.563], [7.626, 8.807, 17.813], [6.754, 5.129, 19.486], [2.245, 7.361, 19.258], [10.077, 0.065, 22.088], [4.317, 0.477, 16.077], [7.13, 3.492, 16.005], [2.162, 3.775, 13.105], [3.196, 0.248, 14.562], [4.336, 3.61, 16.163], [0.83, 3.021, 14.384], [9.718, 8.891, 12.18], [7.18, 0.818, 14.285], [8.618, 9.713, 13.587], [3.674, 5.086, 15.099], [2.256, 9.35, 15.483], [5.275, 1.849, 17.898], [0.239, 5.713, 15.816], [5.129, 2.168, 13.98], [3.859, 0.197, 18.162], [10.189, 8.841, 17.93], [10.152, 9.594, 14.816], [1.939, 1.503, 15.031], [0.222, 6.019, 17.734], [6.495, 1.656, 12.696], [7.472, 6.428, 14.535], [7.387, 8.211, 13.987]]}, "run_times": ["melt and quench of 2 cells with the learned potential PET-MAD, 64 runs (166 atoms): 2,055 to 4,814 s each on 4 vCPUs (AMD EPYC, Intel Xeon).", "r²SCAN relaxation, 128 runs (166 atoms): 116 to 928 s each on 16 vCPUs (AMD EPYC, Intel Xeon).", "HSE06 single point, 4 runs (166 atoms): 445 to 542 s each on 16 vCPUs (AMD EPYC)."]}